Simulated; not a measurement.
{"formula": "Cu2CdSnTe3Se", "space_group": "Cm", "property": "Seebeck coefficient against doping and temperature", "of": {"carriers": "electrons"}, "method": {"name": "Boltzmann equation at a constant relaxation time, on HSE06's bands with spin–orbit coupling, as our own script fitted them to its levels and r²SCAN's", "program": "The DFT code and BoltzTraP2 26.3.1", "known_error": "In our tests on five undoped semimetals at 300 K, it had the wrong sign in two, and missed the measured coefficients by 8 to 79 μV/K, while it gave another, Fe₂VAl, a false gap of about 1 eV. In later tests with the DFT code on ScAs and WSi₂, whose bands overlap by over 1 eV, it had the right signs, and missed their small coefficients by up to 7 μV/K. In our tests on 16 doped crystals with gaps under 1 eV in r²SCAN, it missed 66 measured coefficients by 20 μV/K in the median, and nine in ten by under 70."}, "notes": ["BoltzTraP2 interpolated the bands from 376 k-points that symmetry leaves distinct, and misses further points near the edges by about 2 meV.", "The undoped values hang on the gap, and the coefficient above all on the assumption that electrons and holes have the same relaxation time. At 300 K they hold only for a perfect crystal, since a real one's defects can outnumber so few carriers.", "Each mass is that of one parabolic band with as many electrons and the same conductivity or Seebeck coefficient. Those are of the electrons alone, and count the undoped crystal's own among them.", "The values without an axis are for grains of all orientations side by side. In so low a symmetry the axes are the conductivity's principal ones, which are found anew at each doping and temperature.", "While one sign of carrier conducts, the coefficient depends on how the relaxation time changes with energy, and not on its length. The second set of values has scattering in proportion to the density of states, which in doped crystals missed measurements by more, nearly always falling short, and sometimes had the wrong sign.", "Doping only moves the Fermi level in the static crystal's bands, which is crude at 10²¹ per cm³. Phonon drag and polarons are left out, and whether the crystal can be so doped or so heated isn't calculated.", "The remaining notes are on the crystal's structure and ground state.", "r²SCAN+rVV10 puts Cu's and Ag's filled d levels too high, so such a compound's gap is typically 0.6 to 1.1 eV too narrow, and can close.", "With spin–orbit coupling a gap in r²SCAN+rVV10 is usually too narrow, so it needn't be nearer the real one than the gap without."], "caution": "Some of these results are doubtful; see the notes after them.", "structure": {"cell": {"a": 8.645, "b": 8.661, "c": 7.406, "beta": 125.35}, "sites": [["Cu", "4b", 0, 0.2374, 0], ["Cd", "2a", 0.4826, 0, 0.478], ["Sn", "2a", 0.0055, 0, 0.483], ["Te", "2a", 0.6099, 0, 0.2022], ["Te", "4b", 0.1379, 0.2489, 0.7732], ["Se", "2a", 0.1045, 0, 0.2104]], "relaxed_in": "r²SCAN+rVV10", "starting_structure": "a calculated one from the Open Quantum Materials Database"}, "values": {"net_doping_per_cm3": [1e+18, 1e+19, 1e+20, 1e+21], "seebeck_coefficient_microvolt_per_K": {"300 K": [-321, -142, -46, null], "600 K": [-407, -228, -92, null], "900 K": [-238, -282, -135, null]}, "seebeck_coefficient_with_scattering_by_density_of_states_microvolt_per_K": {"300 K": [-266, -95, -4, null], "600 K": [-347, -163, -23, null], "900 K": [-295, -208, -49, null]}, "seebeck_coefficient_by_axis_microvolt_per_K": {"best conducting": {"300 K": [-321, -142, -46, null], "600 K": [-408, -229, -92, null], "900 K": [-241, -283, -137, null]}, "second": {"300 K": [-317, -140, -44, null], "600 K": [-402, -224, -97, null], "900 K": [-210, -273, -143, null]}, "third": {"300 K": [-324, -143, -47, null], "600 K": [-411, -230, -87, null], "900 K": [-265, -288, -125, null]}}, "conductivity_over_relaxation_time_1e18_per_ohm_m_s": {"300 K": [0.14, 1.4, 11, null], "600 K": [0.13, 1.3, 10, null], "900 K": [0.29, 1.2, 9.2, null]}, "conductivity_over_relaxation_time_by_axis_1e18_per_ohm_m_s": {"best conducting": {"300 K": [0.17, 1.6, 13, null], "600 K": [0.16, 1.5, 12, null], "900 K": [0.34, 1.4, 11, null]}, "second": {"300 K": [0.14, 1.3, 9.8, null], "600 K": [0.13, 1.2, 9.4, null], "900 K": [0.27, 1.1, 8.6, null]}, "third": {"300 K": [0.12, 1.2, 9.8, null], "600 K": [0.12, 1.1, 9.2, null], "900 K": [0.25, 1.0, 8.2, null]}}, "undoped_seebeck_coefficient_microvolt_per_K": {"300 K": -333, "600 K": -208, "900 K": -144}, "undoped_seebeck_coefficient_with_scattering_by_density_of_states_microvolt_per_K": {"300 K": -675, "600 K": -396, "900 K": -282}, "undoped_seebeck_coefficient_by_axis_microvolt_per_K": {"best conducting": {"300 K": -240, "600 K": -197, "900 K": -147}, "second": {"300 K": -346, "600 K": -174, "900 K": -109}, "third": {"300 K": -461, "600 K": -261, "900 K": -179}}, "undoped_conductivity_over_relaxation_time_1e18_per_ohm_m_s": {"300 K": 6.1e-05, "600 K": 0.025, "900 K": 0.24}, "undoped_conductivity_over_relaxation_time_by_axis_1e18_per_ohm_m_s": {"best conducting": {"300 K": 7.5e-05, "600 K": 0.029, "900 K": 0.28}, "second": {"300 K": 5.9e-05, "600 K": 0.024, "900 K": 0.23}, "third": {"300 K": 4.9e-05, "600 K": 0.021, "900 K": 0.21}}, "undoped_carriers_of_each_sign_per_cm3": {"300 K": 290000000000000.0, "600 K": 1.3e+17, "900 K": 1.5e+18}, "fermi_level_above_the_conduction_band_bottom_eV": {"300 K": [-0.03, 0.06, 0.25, null], "600 K": [-0.12, 0.02, 0.23, null], "900 K": [-0.18, -0.05, 0.2, null]}, "conductivity_mass_in_electron_masses": {"300 K": [0.2, 0.2, 0.26, null], "600 K": [0.22, 0.22, 0.28, null], "900 K": [0.25, 0.25, 0.31, null]}, "seebeck_mass_in_electron_masses": {"300 K": [0.26, 0.26, 0.33, null], "600 K": [0.28, 0.28, 0.35, null], "900 K": [0.31, 0.32, 0.38, null]}, "highest_power_factor_over_relaxation_time_1e10_W_per_m_K2_s": {"300 K": 2.8, "600 K": 8.9, "900 K": 17}, "doping_at_that_power_factor_per_cm3": {"300 K": 1e+19, "600 K": 2e+20, "900 K": 2e+20}, "seebeck_coefficient_at_that_power_factor_microvolt_per_K": {"300 K": -130, "600 K": -76, "900 K": -111}, "with_a_coefficient_of_at_least_100_microvolt_per_K": {"highest_power_factor_over_relaxation_time_1e10_W_per_m_K2_s": {"600 K": 8.6}, "doping_at_that_power_factor_per_cm3": {"600 K": 8e+19}, "seebeck_coefficient_at_that_power_factor_microvolt_per_K": {"600 K": -101}}, "gap_of_these_bands_eV": 0.51}, "ground_state": {"method": "r²SCAN+rVV10", "program": "dft", "energy_above_hull_meV_per_atom": 25, "magnetic_order": "none"}, "notes_on_the_results": {"notes": ["The bands are r²SCAN's, corrected by a fit to HSE06's own levels at 50 k-points. Near the edges the fit misses a point that is left out of it by about 12 meV, on average.", "The bands have a gap of 0.51 eV, against a gap of 0.02 eV in r²SCAN with spin–orbit coupling. HSE06 was made self-consistent on a thin k-mesh, which can widen a narrow gap by about 0.05 eV.", "Within 0.3 eV of their bottom, the conduction bands have minima at the zone-boundary point k = (1, 0, −0.5) (one valley), at Γ (one valley, 0.01 eV higher) and at the zone-boundary point k = (0, 1, 0) (one valley, 0.28 eV higher). Here k is in the reciprocal axes of the conventional cell. Valleys with a barrier of under 15 meV between them count as one.", "The undoped crystal's own electrons and holes change the coefficient by 10 μV/K or more up to 10¹⁸ per cm³ at 600 K and up to 10¹⁹ at 900 K, and the second set's often at heavier doping and lower temperature too. Those values hang on the gap, and on giving electrons and holes the same relaxation time.", "A null Seebeck coefficient at one doping is where the Fermi level would lie over 0.5 eV beyond the gap, which wasn't calculated.", "The highest power factor is sought among the dopings of 10¹⁷ to 10²¹ per cm³ that give the coefficient the carriers' own sign, and leave the Fermi level within 0.5 eV of the gap. At 600 K its coefficient is under 100 μV/K in size, so the carriers' own conduction of heat would leave a poor thermoelectric."]}, "run_times": {"this_property": ["r²SCAN single point, 2 runs (8 atoms): 10 s (45 k-points) and 27 s (180 k-points) on 4 vCPUs.", "r²SCAN single point with band energies (8 atoms, 5×5×5 k-mesh, bands at 194 k-points): 20 s on 16 vCPUs (AMD EPYC).", "r²SCAN single point with band energies, 2 runs (8 atoms, 5×5×5 k-mesh): 19 s (bands at 9 k-points) and 22 s (bands at 10 k-points) on 4 vCPUs (AMD EPYC).", "r²SCAN+SOC single point with band energies, 10 runs (8 atoms, 75 k-points): from 21 s (bands at 10 k-points) to 62 s (bands at 70 k-points) on 16 vCPUs (AMD EPYC), summing to 6.8 min.", "Gaussian-process model of a hybrid's correction to the bands, 4 runs: 1 to 2 s each on 4 vCPUs (AMD EPYC), summing to 7 s.", "HSE06+SOC single point with band energies, 3 runs (8 atoms, 16 k-points, light settings): from 4.0 min to 4.8 min (both of those: bands at 12 k-points) on 16 vCPUs (AMD EPYC), summing to 13 min.", "BoltzTraP2, band interpolation and Boltzmann transport (8 atoms, 8 bands, 376 irreducible k-points): 17 s on 4 vCPUs (AMD EPYC).", "BoltzTraP2, band interpolation and search for valleys (8 atoms, 8 bands, 376 irreducible k-points): 15 s on 4 vCPUs (AMD EPYC).", "Together these used 5.6 vCPU-hours."]}}